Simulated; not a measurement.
{"formula": "C12H16MoO6S4", "space_group": "P-1", "property": "relaxed structure and formation energy", "method": {"name": "r²SCAN+rVV10", "program": "dft", "known_error": "On molecular and organic crystals with hydrogen in our tests, none with a Hubbard U, it put 14 formation energies 0.1 eV per atom below their measured enthalpies, and made volumes 5% too small, on average. Its competing phases and elements may have used any of our builds. Put on one zero, their energies agreed within 0.13 meV per atom in nine of ten, but about one magnetic run in fifty ended in another state."}, "notes": ["The hull is built from a list of measured and predicted phases of these elements, in the same method. Most of those were relaxed by a learned potential and then loosely by DFT, which in a few left the potential's cell as it was.", "In our tests the cohesive energies of 22 transition metals missed by 0.4 eV per atom on average, and a compound carries its elements' errors in proportion.", "The formation energy leaves out zero-point energy, which matters with so much hydrogen.", "The cohesive energy is relative to free atoms, and not to free molecules.", "An organic compound can lie far above the hull and still keep, since its bonds change only over high barriers.", "The groups are judged by their atoms' distances, and leave out bonds to metals.", "A label such as H1 counts that element's sites, in the structure's order.", "The formation energy is relative to bcc Mo, H₂ molecules, graphite, O₂ molecules and orthorhombic S₈.", "Our list of phases has no other structure of this formula, so none was compared.", "In a crystal of molecules, the gap in r²SCAN+rVV10 was typically 35 to 45% narrower than by G₀W₀ in our tests."], "structure": {"cell": {"a": 8.146, "b": 8.253, "c": 12.065, "alpha": 86.94, "beta": 79.29, "gamma": 85.99}, "sites": [["Mo", "2i", 0.2183, 0.2249, 0.1687], ["H", "2i", 0.0264, 0.6049, 0.433], ["H", "2i", -0.0559, 0.1948, 0.627], ["H", "2i", 0.0338, 1.0195, 0.7559], ["H", "2i", 0.1238, 0.2657, 0.9355], ["H", "2i", 0.1261, 0.7715, 0.8865], ["H", "2i", 0.1543, 0.5586, 0.0703], ["H", "2i", 0.1495, 0.2507, 0.561], ["H", "2i", 0.2756, 0.8607, 0.1469], ["H", "2i", 0.2436, 0.5556, 0.2749], ["H", "2i", 0.3353, 0.8292, 0.5209], ["H", "2i", 0.3701, 0.044, 0.9571], ["H", "2i", 0.3759, 0.3547, 0.9426], ["H", "2i", 0.4066, 0.6783, 0.4166], ["H", "2i", 0.4102, 0.7819, 0.9272], ["H", "2i", 0.5161, 0.6962, 0.5288], ["H", "2i", 0.5074, 0.3461, 0.2753], ["C", "2i", 0.0099, 0.8442, 0.9035], ["C", "2i", 0.041, 0.0238, 0.1666], ["C", "2i", 0.0298, 0.2925, 0.6107], ["C", "2i", 0.1204, 0.1743, 0.0032], ["C", "2i", 0.2017, 0.9592, 0.1141], ["C", "2i", 0.2519, 0.0545, 0.0149], ["C", "2i", 0.2555, 0.4851, 0.0975], ["C", "2i", 0.3053, 0.4856, 0.2047], ["C", "2i", 0.3719, 0.3759, 0.0305], ["C", "2i", 0.4429, 0.7624, 0.4729], ["C", "2i", 0.4444, 0.3754, 0.2052], ["C", "2i", 0.4849, 0.303, 0.0987], ["O", "2i", 0.0529, 0.3397, 0.7205], ["O", "2i", 0.1735, 0.503, 0.8365], ["O", "2i", 0.2988, 0.4903, 0.6327], ["O", "2i", 0.3487, 0.945, 0.7481], ["O", "2i", 0.5042, 0.8163, 0.2203], ["O", "2i", 0.4444, 0.1232, 0.5913], ["S", "2i", 0.0031, 0.6908, 0.6728], ["S", "2i", 0.1528, 0.5008, 0.7205], ["S", "2i", 0.2912, 0.0765, 0.3383], ["S", "2i", 0.518, 0.9487, 0.2914]], "relaxed_in": "r²SCAN+rVV10", "before_relaxation": {"source": "a measured one from the Crystallography Open Database", "space_group": "P-1", "cell": {"a": 8.323, "b": 8.474, "c": 12.382, "alpha": 87.8, "beta": 77.76, "gamma": 86.38}, "sites": [["Mo", "2i", 0.2046, 0.2345, 0.167], ["H", "2i", 0.0004, 0.6493, 0.4295], ["H", "2i", 0.0363, 0.1759, 0.6082], ["H", "2i", 0.0403, 0.9919, 0.7662], ["H", "2i", 0.1092, 0.2528, 0.9531], ["H", "2i", 0.1176, 0.7702, 0.8855], ["H", "2i", 0.1715, 0.5393, 0.0683], ["H", "2i", 0.1821, 0.2834, 0.5591], ["H", "2i", 0.2338, 0.8914, 0.1419], ["H", "2i", 0.2426, 0.5512, 0.2517], ["H", "2i", 0.3027, 0.8293, 0.4958], ["H", "2i", 0.3289, 0.0489, 0.9715], ["H", "2i", 0.3728, 0.3498, 0.9573], ["H", "2i", 0.3889, 0.6951, 0.4165], ["H", "2i", 0.4483, 0.7751, 0.9206], ["H", "2i", 0.4552, 0.7292, 0.5222], ["H", "2i", 0.4739, 0.3592, 0.2597], ["C", "2i", 0.0203, 0.8334, 0.8995], ["C", "2i", 0.0229, 0.0423, 0.1668], ["C", "2i", 0.0726, 0.2817, 0.6035], ["C", "2i", 0.1058, 0.1793, 0.0112], ["C", "2i", 0.1767, 0.9776, 0.116], ["C", "2i", 0.2286, 0.0643, 0.021], ["C", "2i", 0.2566, 0.4808, 0.092], ["C", "2i", 0.2955, 0.4858, 0.1948], ["C", "2i", 0.3672, 0.3731, 0.0308], ["C", "2i", 0.4063, 0.7761, 0.4642], ["C", "2i", 0.4247, 0.3788, 0.1994], ["C", "2i", 0.4696, 0.3046, 0.0985], ["O", "2i", 0.0725, 0.3347, 0.7141], ["O", "2i", 0.1676, 0.4938, 0.8358], ["O", "2i", 0.3112, 0.4897, 0.6416], ["O", "2i", 0.3798, 0.9531, 0.7545], ["O", "2i", 0.4623, 0.8284, 0.2193], ["O", "2i", 0.4842, 0.1103, 0.5995], ["S", "2i", 0.013, 0.6728, 0.6753], ["S", "2i", 0.1602, 0.4929, 0.7218], ["S", "2i", 0.2693, 0.0918, 0.3332], ["S", "2i", 0.4819, 0.9533, 0.2866]]}}, "values": {"formation_energy_eV_per_atom": -0.317, "energy_above_hull_meV_per_atom": 285, "cohesive_energy_eV_per_atom": 4.56, "band_gap_eV": 2.62, "gap_is_direct": false, "least_direct_gap_eV": 2.64, "density_g_per_cm3": 2.01, "volume_Å3_per_atom": 10.18, "magnetic_order": "none", "covalent_groups_of_non_metals_per_formula_unit": {"CH3O3S2": 2, "C5H5": 2}, "dimensions_of_bonding": 0, "is_polar": false, "nearest_neighbours_Å": {"H–C": 1.08, "O–S": 1.44, "C–O": 1.45, "S–S": 2.04, "Mo–C": 2.26}, "neighbours": {"Mo": "10 C at 2.26 to 2.41 Å and 2 S at 2.47 Å", "H1, H2, H3, H4, H5, H6, H7, H8, H9, H10, H11, H12, H13, H14, H15 and H16": "1 C at 1.08 to 1.09 Å", "C1, C2, C4, C5, C6, C7, C8, C9, C11 and C12": "1 H at 1.08 Å, 2 C at 1.40 to 1.43 Å (C–C–C 107 to 109°) and 1 Mo at 2.26 to 2.41 Å", "C3 and C10": "3 H at 1.08 to 1.09 Å and 1 O at 1.45 Å", "O1 and O6": "1 C at 1.45 Å and 1 S at 1.58 to 1.61 Å (C–O–S 116 to 119°)", "O2, O3, O4 and O5": "1 S at 1.44 to 1.45 Å", "S1 and S3": "1 S at 2.04 to 2.06 Å and 1 Mo at 2.47 Å (S–S–Mo 108 to 111°)", "S2 and S4": "3 O at 1.44 to 1.61 Å and 1 S at 2.04 to 2.06 Å"}, "lowest_mixture_of_other_formulas": [{"formula": "H2O", "space_group": "R-3", "share_of_atoms": 0.462, "formation_energy_eV_per_atom": -1.067, "structure_is_from": "the Materials Project"}, {"formula": "C", "share_of_atoms": 0.282}, {"formula": "CH4", "space_group": "I-43m", "share_of_atoms": 0.128, "formation_energy_eV_per_atom": -0.258, "structure_is_from": "the Materials Project"}, {"formula": "MoS2", "space_group": "P6_3/mmc", "share_of_atoms": 0.077, "formation_energy_eV_per_atom": -0.991, "structure_is_from": "the Materials Project"}, {"formula": "S", "share_of_atoms": 0.051}], "energy_above_that_mixture_meV_per_atom": 285}, "measured": ["Measured at an unlisted temperature: a = 8.323 Å, b = 8.474 Å, c = 12.382 Å, α = 87.80°, β = 77.76° and γ = 86.38° (Inorganic Chemistry, 2002; COD 4318186). The relaxed volume is 6.7% smaller. In the measured cell, the relaxed fractional coordinates put the farthest atom 0.76 Å from its measured place."], "notes_on_the_results": {"notes": ["DFT reaches this structure both by itself and after a learned potential has taken the relaxation's first steps. No distortion of lower symmetry was looked for, except any that an order of spins or orbitals brings, so the crystal may be unstable against one.", "Its volume ends 7% smaller than in the measured structure from which it began. The calculation leaves out thermal and zero-point expansion.", "The strongest bonds, judged by their lengths, form separate MoH₁₆C₁₂O₆S₄ groups, and the shortest contact between those is H–H at 2.20 Å. Between atoms other than H it is C–C at 2.99 Å.", "No moments survive from a start with parallel spins.", "The band gap is indirect, from a point near k = (0.3, −0.2, 0.3) to the zone-boundary point k = (0, 0.5, 0). The least direct gap lies at the zone-boundary point k = (0, 0.5, 0). Here k is in the reciprocal axes of the conventional cell."]}, "run_times": {"relaxation_and_ground_state": ["The learned potential PET-MAD, first guess at the structure, which DFT may not use (78 atoms): 55 s on 4 vCPUs (AMD EPYC).", "r²SCAN+rVV10 single point, 2 runs (78 atoms, 12 k-points, spin-polarised): 20 s each on 16 vCPUs (Intel Xeon).", "r²SCAN+rVV10 relaxation, 3 runs (78 atoms): from 28 s (12 k-points, 13 steps) to 45 s (12 k-points, 15 steps) on 16 vCPUs (Intel Xeon), summing to 1.8 min.", "r²SCAN+rVV10 single point with band energies, 2 runs (78 atoms, 18 k-points): 19 s (bands at 54 k-points) and 29 s (bands at 96 k-points) on 16 vCPUs (AMD EPYC).", "Together these used 56 vCPU-minutes."]}}